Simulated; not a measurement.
{"formula": "LaHg2", "space_group": "P6/mmm", "property": "relaxed structure and formation energy", "method": {"name": "r²SCAN", "program": "our DFT code", "known_error": "On alloys and other crystals with few anions or none in our tests, it missed measured formation enthalpies by 0.05 eV per atom and volumes by 1.5% on average. Its competing phases and elements may have used one too. Put on one zero, their energies agreed within 0.13 meV per atom in nine of ten, but about one magnetic run in fifty ended in another state."}, "notes": ["The values with spin–orbit coupling rest on a further run, with no atom moved and the spins started along c. All the others leave it out. In our tests on six compounds, our DFT code and VASP differed by 0.01 eV per atom on average in the coupling's effect on the formation energy.", "The hull is built from a list of measured and predicted phases of these elements, in the same method. Most of those were relaxed by a learned potential and then loosely by DFT, which in a few left the potential's cell as it was.", "The states at the Fermi level are averaged over about 0.1 eV.", "The formation energy is relative to double hcp La and solid Hg.", "The relaxed crystal is itself among the listed phases, one from the Materials Project."], "caution": "Some of these results are doubtful; see the notes after them.", "structure": {"cell": {"a": 5.021, "c": 3.645}, "sites": [["La", "1a", 0, 0, 0], ["Hg", "2d", "1/3", "2/3", 0.5]], "relaxed_in": "r²SCAN", "before_relaxation": {"source": "a measured one from the Crystallography Open Database", "space_group": "P-3m1", "cell": {"a": 4.96, "c": 3.65}, "sites": [["La", "1a", 0, 0, 0], ["Hg", "2d", "1/3", "2/3", 0.45]]}}, "values": {"formation_energy_eV_per_atom": -0.584, "energy_above_hull_meV_per_atom": 0, "cohesive_energy_eV_per_atom": 2.2, "band_gap_eV": 0.0, "states_at_fermi_level_per_eV_per_atom": 0.69, "unenhanced_sommerfeld_coefficient_mJ_per_K2_per_mol_of_atoms": 1.63, "density_g_per_cm3": 11.27, "volume_Å3_per_atom": 26.52, "magnetic_order": "ferromagnetic", "kind_of_order_is_decided_in_this_method": true, "net_moment_μB_per_formula_unit": 0.23, "formation_energy_with_spin_orbit_eV_per_atom": -0.659, "band_gap_with_spin_orbit_eV": 0.0, "states_at_fermi_level_with_spin_orbit_per_eV_per_atom": 0.67, "dimensions_of_bonding": 3, "is_polar": false, "nearest_neighbours_Å": {"Hg–Hg": 2.9, "La–Hg": 3.42}, "neighbours": {"La": "12 Hg at 3.42 Å and 2 La at 3.64 Å", "Hg": "3 Hg at 2.90 Å and 6 La at 3.42 Å"}, "lowest_mixture_of_other_formulas": [{"formula": "La3Hg5", "space_group": "Cmcm", "share_of_atoms": 0.667, "formation_energy_eV_per_atom": -0.588, "structure_is_from": "our own calculations"}, {"formula": "LaHg3", "space_group": "P6_3/mmc", "share_of_atoms": 0.333, "formation_energy_eV_per_atom": -0.507, "structure_is_from": "the Materials Project"}], "energy_above_that_mixture_meV_per_atom": -23}, "measured": ["Measured at an unlisted temperature, in space group P-3m1: a = 4.960 Å and c = 3.650 Å (Iandelli and Palenzona, Journal of the Less-Common Metals 15, 273, 1968; COD 1538192). The relaxed volume is 2.3% larger. The relaxed crystal is more symmetric than the measured one: its cell's shape differs by strains of up to 0.9%, and its atoms are displaced by up to 0.18 Å.", "The measured melting point is 1316 K, by thermal analysis, for the crystal whose published structure has space group P-3m1 (quoted by Guminski and Galus, 1985).", "Measured: volume 25.83 Å³/atom (diffraction)."], "notes_on_the_results": {"notes": ["DFT reaches this structure both by itself and after a learned potential has taken the relaxation's first steps. No distortion of lower symmetry was looked for, except any that an order of spins or orbitals brings, so the crystal may be unstable against one.", "The crystal's relaxation began in space group P-3m1 with 3 atoms in the primitive cell, and ended within 0.03 Å of the higher symmetry of space group P6/mmm.", "No other structure of this formula was found to lie lower.", "DFT often gives a metal weak moments that the real one lacks, so this one's may not be real."]}, "run_times": {"relaxation_and_ground_state": ["Our DFT code, r²SCAN single point, 8 runs: from 5 s (3 atoms, 144 k-points, spin-polarised) to 15 s (6 atoms, 240 k-points, spin-polarised, light settings) on 4 vCPUs (AMD EPYC), summing to 67 s.", "Our DFT code, r²SCAN relaxation, 3 runs (3 atoms): from 13 s (243 k-points, spin-polarised, 4 steps) to 19 s (576 k-points, spin-polarised, 6 steps) on 4 vCPUs (AMD EPYC), summing to 45 s.", "Our DFT code, r²SCAN relaxation, 2 runs (3 atoms, 3,087 k-points): 14 s (6 steps) and 22 s (spin-polarised, 5 steps) on 16 vCPUs (AMD EPYC).", "Our DFT code, r²SCAN single point with band energies (3 atoms, 3,087 k-points, bands at 326 k-points, spin-polarised): 11 s on 16 vCPUs (AMD EPYC).", "Our DFT code, r²SCAN single point with density of states (3 atoms, 1,944 k-points, spin-polarised): 24 s on 4 vCPUs (AMD EPYC).", "Our DFT code, r²SCAN+SOC single point with density of states (3 atoms, 1,944 k-points): 43 s on 16 vCPUs (AMD EPYC).", "Together these used 33 vCPU-minutes."]}}